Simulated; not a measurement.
{"formula": "TiCuSi", "space_group": "Pnma", "property": "pair of antisites", "of": {"defect": "Cu and Si on each other's sites", "charge": 0}, "method": {"name": "r²SCAN supercell, relaxed in a fixed cell", "program": "dft", "known_error": "It wasn't checked against measurement; in our tests larger cells changed it by up to 0.52 eV, and may change it by more where the two atoms aren't neighbours or leave their sites."}, "notes": ["Two nearby atoms of unlike elements, from among Cu, Si and Ti, were exchanged in a supercell of 48 atoms that repeats every 9.4 Å, and all atoms were relaxed in the fixed cell."], "values": {"energy_to_exchange_two_nearby_atoms_eV": 1.49}, "structure": {"cell": {"a": 6.17, "b": 3.732, "c": 7.082}, "sites": [["Ti", "4c", 0.0174, 0.25, 0.1842], ["Cu", "4c", 0.1559, 0.25, 0.5688], ["Si", "4c", 0.2689, 0.25, 0.885]], "relaxed_in": "r²SCAN", "starting_structure": "a calculated one from the Materials Project"}, "ground_state": {"method": "r²SCAN", "program": "dft", "energy_above_hull_meV_per_atom": 0, "magnetic_order": "none"}, "notes_on_the_results": {"notes": ["The cheapest pair is Cu–Si (2.32 Å), whose exchange takes 1.49 eV.", "The mean distance to the atoms that were nearest to each site goes from 2.35 to 2.41 Å with Si on Cu's site (3 Si and 1 Cu, which end at 2.26 to 2.57 Å) and from 2.35 to 2.37 Å with Cu on Si's site (1 Si and 3 Cu, which end at 2.26 to 2.46 Å).", "A learned potential (PET-OMat) gave DFT its first guesses, and found no other low minimum by pushing the atoms around this pair, leaving aside any in which it goes back. Also relaxed: Cu–Si (2.41 Å), 0.23 eV higher; Cu–Si (2.35 Å), 0.24 eV higher. That comparison is only on the relaxation's coarser k-points. Further pairs were relaxed only with that potential, which puts Cu–Ti (2.85 Å), Cu–Ti (2.77 Å), Cu–Ti (2.87 Å) and 3 more higher, though it can misrank them."]}, "run_times": {"this_property": ["The learned potential PET-OMat, relaxations of a supercell with an antisite pair (48 atoms, 9 defect positions): 27 s on 16 vCPUs (AMD EPYC).", "r²SCAN relaxation in a fixed cell, 5 runs (48 atoms, 3×3×3 k-mesh): from 33 s (4 steps) to 78 s (spin-polarised, 3 steps) on 16 vCPUs, summing to 4.3 min.", "r²SCAN single point, 6 runs (48 atoms): from 47 s (3×3×3 k-mesh, spin-polarised) to 1.7 min (6×6×6 k-mesh) on 16 vCPUs (AMD EPYC), summing to 7.0 min.", "r²SCAN single point (12 atoms, 108 k-points): 17 s on 4 vCPUs (Intel Xeon Platinum 8259CL).", "r²SCAN single point (12 atoms, 864 k-points): 17 s on 16 vCPUs (AMD EPYC).", "Together these used 3.2 vCPU-hours.", "Its runs, timed or not, include those on the perfect crystal."]}}